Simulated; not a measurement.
{"formula": "AgInO2", "space_group": "R-3m", "property": "point defect", "of": {"defect": "Sn on In's site"}, "method": {"name": "DD-RSH-CAM supercell at one k-point, with the atoms held where r²SCAN left them after a search in PBEsol, and corrected for its size", "program": "VASP 6.6.1, with our DFT code for the band gap and the permittivities, and pydefect 0.10.1 for the correction", "known_error": "Seventeen donors' levels were 0.19 eV from measured ones on average, but the six deeper than 0.1 eV were 0.4 off and the worst 1.7."}, "notes": ["Charges from +1 to −1 were calculated, in a supercell of 64 atoms whose images lie 9.9 Å apart. There, at one k-point, VASP relaxed seven defect structures with PBEsol, and then, with r²SCAN, the best at each charge that the defect held. A relaxation stops, often at its first step in the second functional, once it is predicted to gain under 4 meV more in the first or 8 meV in the second, and that gain is counted. One that runs out of steps may have up to 50 meV left. The size correction (after Kumagai and Oba) uses a static permittivity of 7.4 to 9.0 by axis.", "A DX centre isn't ruled out, since the search has missed that deep state of charge −1 in other such donors. Only the nearest neighbours are listed, so longer bonds may be left out.", "The remaining notes are on the crystal's structure and ground state.", "r²SCAN puts Cu's and Ag's filled d levels too high, so such a compound's gap is typically 0.8 to 1.5 eV too narrow, and can close."], "caution": "Some of these results are doubtful; see the notes after them.", "values": {"host_band_gap_eV": 2.36, "stable_charges": [1, 0], "transition_levels": [{"charges": "+1/0", "above_valence_band_eV": 2.3, "below_conduction_band_eV": 0.06, "kind": "shallow donor"}]}, "structure": {"cell": {"a": 3.284, "c": 18.951}, "sites": [["Ag", "3a", 0, 0, 0], ["In", "3b", 0, 0, 0.5], ["O", "6c", 0, 0, 0.11]], "relaxed_in": "r²SCAN", "starting_structure": "a measured one from the Crystallography Open Database"}, "ground_state": {"method": "r²SCAN", "program": "our DFT code", "energy_above_hull_meV_per_atom": 0, "magnetic_order": "none"}, "notes_on_the_results": {"notes": ["VASP then ran DD-RSH-CAM on two of the defect's structures and on the perfect cell, with the atoms held. Those are the states that were stable in r²SCAN or might become so, and the hybrid hasn't tested any other charge. The valence-band top is the perfect cell's highest level, moved by r²SCAN's step from its k-point to the true top, and the gap of 2.4 eV is DD-RSH-CAM's by our DFT code. DD-RSH-CAM's share of exact exchange falls from 100% at short range to 20% at long range, which is the inverse of the crystal's electronic permittivity, and is half way between at 0.3 Å.", "As the Fermi level rises through the gap, the defect's charge goes from +1 to 0. (+1/0) is shallow: no deeper state of its electron was found, and a hydrogen-like model with a calculated band mass of 0.32 free-electron masses binds it by roughly 0.062 eV. No negative state was found to be stable in the gap.", "Counting from the valence-band top, the study from r²SCAN's energies, in HSE06's gap of 1.6 eV, has (+1/0) shallow, about 0.062 eV from its own band's edge by a hydrogen-like model.", "At a charge of +1, it has 6 O at 2.09 Å, where In had 6 O at 2.18 Å.", "In DD-RSH-CAM some of the charge is in a band at a charge of 0, so that state is left out.", "These further numbers aren't settled. A state at a charge of 0 isn't counted, since some of the charge is in a band. If it is counted, then by DD-RSH-CAM's own states, at +1 and 0, (+1/0) lies 0.13 eV inside the conduction band. The energy of so spread an electron depends on the cell. At its one k-point, the perfect crystal's lowest empty level lies 0.78 eV above the conduction-band bottom, and the electron gains up to 0.36 eV by exchange with itself.", "A shallow level's depth isn't the hybrid's own, since the model takes its mass and permittivity from the study in r²SCAN. In our tests on nine oxides of Zn, Cd or main-group metals, DD-RSH-CAM's gap was always wider than the measured one, by 0.7 eV on average. So this gap may be too wide, and levels may lie nearer one edge or both than is given."]}, "run_times": {"this_property": ["Our DFT code, r²SCAN DFPT permittivity and Born charges with their ground state (4 atoms, 256 k-points, 256-point k-mesh for the field's response in a reduced basis): 2.1 min on 4 vCPUs (Intel Xeon).", "Our DFT code, RPA@r²SCAN dielectric matrix at one q-point with its ground state (4 atoms, 16 k-points, 530 empty bands, 150 eV screening cutoff): 2 s on 4 vCPUs (AMD EPYC).", "Our DFT code, DD-RSH-CAM single point (4 atoms, 256 k-points): 11 s on 16 vCPUs (AMD EPYC).", "Our DFT code, DD-RSH-CAM's screened stand-in single point with band energies (4 atoms, 256 k-points, bands at 3 k-points): 25 s on 16 vCPUs (AMD EPYC).", "Our DFT code, r²SCAN single point (4 atoms, 196 k-points): 3 s on 4 vCPUs (AMD EPYC).", "Our DFT code, HSE06 single point with band energies (4 atoms, 256 k-points, bands at 3 k-points): 82 s on 16 vCPUs (Intel Xeon).", "Our DFT code, r²SCAN single point with band energies (4 atoms, 432 k-points, bands at 4 k-points): 4 s on 4 vCPUs (Intel Xeon).", "Our DFT code, r²SCAN DFPT Γ-point phonons, permittivity and Born charges with their ground state (4 atoms, 256 k-points, 256-point k-mesh for the field's response in a reduced basis): 5.4 min on 4 vCPUs (Intel Xeon).", "pydefect, finite-size charge corrections, 7 runs: 2 to 3 s each on 4 vCPUs (AMD EPYC), summing to 16 s.", "Its runs, timed or not, include those on the perfect crystal, and the semilocal search for the defect's structures."]}}